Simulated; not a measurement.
{"formula": "CaAgAu2Zn2", "space_group": "P-3m1", "property": "relaxed structure and formation energy", "method": {"name": "r²SCAN", "program": "dft", "known_error": "On alloys and other crystals with few anions or none in our tests, it missed measured formation enthalpies by 0.05 eV per atom and volumes by 1.5% on average. Its competing phases and elements may have used one too. Put on one zero, their energies agreed within 0.13 meV per atom in nine of ten, but about one magnetic run in fifty ended in another state."}, "notes": ["A learned potential took the relaxation's first steps, and DFT finished it. No distortion of lower symmetry was looked for, except any that an order of spins or orbitals brings, so the crystal may be unstable against one.", "The values with spin–orbit coupling rest on a further run, with no atom moved. All the others leave it out.", "The hull is built from a list of measured and predicted phases of these elements, in the same method. Most of those were relaxed by a learned potential and then loosely by DFT, which in a few left the potential's cell as it was.", "In our tests the cohesive energies of 22 transition metals missed by 0.4 eV per atom on average, and a compound carries its elements' errors in proportion.", "The states at the Fermi level are averaged over about 0.1 eV.", "The formation energy is relative to fcc Ca, fcc Ag, fcc Au and hcp Zn.", "Our list of phases has no other structure of this formula, so none was compared."], "structure": {"cell": {"a": 4.469, "c": 6.63}, "sites": [["Ca", "1a", 0, 0, 0], ["Ag", "1b", 0, 0, 0.5], ["Au", "2d", "1/3", "2/3", 0.2765], ["Zn", "2d", "1/3", "2/3", 0.6896]], "relaxed_in": "r²SCAN", "before_relaxation": {"source": "a calculated one from the Alexandria database", "space_group": "P-3m1", "cell": {"a": 4.545, "c": 6.575}, "sites": [["Ca", "1a", 0, 0, 0], ["Ag", "1b", 0, 0, 0.5], ["Au", "2d", "1/3", "2/3", 0.2704], ["Zn", "2d", "1/3", "2/3", 0.6946]]}}, "values": {"formation_energy_eV_per_atom": -0.448, "energy_above_hull_meV_per_atom": 8, "cohesive_energy_eV_per_atom": 2.9, "band_gap_eV": 0.0, "states_at_fermi_level_per_eV_per_atom": 0.33, "unenhanced_sommerfeld_coefficient_mJ_per_K2_per_mol_of_atoms": 0.78, "density_g_per_cm3": 9.74, "volume_Å3_per_atom": 19.12, "magnetic_order": "none", "formation_energy_with_spin_orbit_eV_per_atom": -0.457, "band_gap_with_spin_orbit_eV": 0.0, "states_at_fermi_level_with_spin_orbit_per_eV_per_atom": 0.33, "dimensions_of_bonding": 3, "is_polar": false, "nearest_neighbours_Å": {"Au–Zn": 2.59, "Ag–Zn": 2.87, "Ca–Au": 3.17}, "neighbours": {"Ca": "6 Au at 3.17 Å, 6 Zn at 3.30 Å and 2 Ag at 3.32 Å", "Ag": "6 Zn at 2.87 Å, 6 Au at 2.98 Å and 2 Ca at 3.32 Å", "Au": "4 Zn (3 at 2.59 and 1 at 2.74 Å), 3 Ag at 2.98 Å and 3 Ca at 3.17 Å", "Zn": "4 Au (3 at 2.59 and 1 at 2.74 Å), 3 Ag at 2.87 Å and 3 Ca at 3.30 Å"}, "shortest_distances_of_other_pairs_Å": {"Zn–Zn": 3.6, "Au–Au": 3.93}, "lowest_mixture_of_other_formulas": [{"formula": "CaAu2Zn2", "space_group": "I4/mmm", "share_of_atoms": 0.833, "formation_energy_eV_per_atom": -0.547, "structure_is_from": "OQMD"}, {"formula": "Ag", "share_of_atoms": 0.167}], "energy_above_that_mixture_meV_per_atom": 8}, "notes_on_the_results": {"notes": ["No lower state came from starting with parallel spins."]}, "run_times": {"relaxation_and_ground_state": ["The learned potential PET-MAD, first guess at the structure, which DFT may not use (6 atoms): 18 s on 4 vCPUs (AMD EPYC).", "r²SCAN single point, 5 runs (6 atoms): from 8 s (384 k-points, light settings) to 16 s (384 k-points, spin-polarised, light settings) on 4 vCPUs (AMD EPYC), summing to 66 s.", "r²SCAN relaxation (6 atoms, 450 k-points, 6 steps): 20 s on 4 vCPUs (AMD EPYC).", "r²SCAN single point with band energies (6 atoms, 450 k-points, bands at 254 k-points): 34 s on 4 vCPUs (AMD EPYC).", "r²SCAN single point with density of states (6 atoms, 240 k-points, 1,920-point k-mesh for the density of states): 15 s on 4 vCPUs (AMD EPYC).", "r²SCAN+SOC single point with density of states (6 atoms, 240 k-points, 1,920-point k-mesh for the density of states): 20 s on 16 vCPUs (AMD EPYC).", "Together these used 16 vCPU-minutes."]}}